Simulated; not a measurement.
{"formula": "Y5RuIr2", "space_group": "Pbam", "property": "plasma frequency and Fermi velocity", "method": {"name": "r²SCAN", "program": "The DFT code and BoltzTraP2 26.3.1", "known_error": "In our tests on 28 metals, its plasma frequencies missed the measured ones by 13% in the median and were mostly too high, most of all in the magnets Fe and FeSn, at 1.7 and 2.6 times the measured."}, "notes": ["BoltzTraP2 interpolated the bands from 672 irreducible k-points. The sums over the Fermi surface are at 300 K, without spin–orbit coupling. The plasma frequency is Drude's, unscreened. All electrons are taken to have one mean free path λ, which isn't calculated. Correlations that make electrons heavier are left out."], "structure": {"cell": {"a": 7.54, "b": 11.965, "c": 4.21}, "sites": [["Y", "2a", 0, 0, 0], ["Y", "4g", 0.1665, 0.2972, 0], ["Y", "4h", 0.1724, 0.5927, 0.5], ["Ru", "2c", 0, 0.5, 0], ["Ir", "4h", 0.0334, 0.8295, 0.5]], "relaxed_in": "r²SCAN", "starting_structure": "a calculated one from the Alexandria database"}, "values": {"plasma_frequency_eV": 2.33, "rms_fermi_velocity_1e5_m_per_s": 2.92, "resistivity_times_mean_free_path_1e-16_ohm_m2": 28.7, "lowest_plasma_frequency_eV": 2.18, "highest_plasma_frequency_eV": 2.51, "resistivity_times_mean_free_path_along_best_axis_1e-16_ohm_m2": 24.8, "resistivity_times_mean_free_path_along_worst_axis_1e-16_ohm_m2": 34.8}, "ground_state": {"method": "r²SCAN", "program": "dft", "energy_above_hull_meV_per_atom": 71, "magnetic_order": "none"}, "notes_on_the_results": {"notes": ["The plasma frequency is 2.51 eV along b, 2.29 along a and 2.18 along c, with a root mean square of 2.33. On their own k-mesh, these sums have 0.58 states per eV and atom at the Fermi level.", "The resistivity times λ is 24.8 × 10⁻¹⁶ Ω m² along b, 28.1 along a and 34.8 along c, with a harmonic mean of 28.7."]}, "run_times": {"this_property": ["r²SCAN single point with band energies, 7 runs (16 atoms, 120 k-points): from 15 s (bands at 46 k-points) to 39 s (bands at 320 k-points) on 16 vCPUs, summing to 3.0 min.", "BoltzTraP2, band interpolation and Boltzmann transport, 4 runs (16 atoms, 8 bands): from 4 s (46 irreducible k-points) to 5 s (672 irreducible k-points) on 4 vCPUs (AMD EPYC), summing to 17 s.", "Together these used 49 vCPU-minutes."]}}